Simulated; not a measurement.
{"formula": "K2Pt(IO3)6", "space_group": "R-3", "property": "band gap", "method": {"name": "HSE06, without phonons or spin–orbit coupling, but for the values that name the coupling", "program": "dft", "known_error": "We have no test on such crystals, and in our tests on nine compounds of Pd, Pt or Ir without moments, none an oxide, fluoride or chloride, HSE06 missed the measured gap by 0.3 eV on average, either way."}, "notes": ["If this gap lies between the filled and the empty d levels of Pt, excitations within that shell can absorb light far below it.", "The change that spin–orbit coupling makes to the gap is from HSE06 made self-consistent with it.", "Coordinates of k are in the reciprocal axes of the conventional cell."], "structure": {"cell": {"a": 11.241, "c": 11.403}, "sites": [["K", "6c", 0, 0, 0.3247], ["Pt", "3a", 0, 0, 0], ["I", "18f", 0.0182, 0.4093, 0.7749], ["O", "18f", 0.0536, 0.5716, 0.3607], ["O", "18f", 0.0744, 0.9121, 0.108], ["O", "18f", 0.0672, 0.5399, 0.119]], "relaxed_in": "r²SCAN", "starting_structure": "a calculated one from the Materials Cloud three-dimensional crystals database, as copied in the data set Massive Atomic Diversity"}, "values": {"band_gap_eV": 4.06, "gap_type": "indirect, but nearly direct", "valence_top_at": "zone-boundary point k = (0.5, 0.5, 0)", "conduction_bottom_at": "zone-boundary point k = (0, 1, 0.5)", "least_direct_gap_eV": 4.08, "least_direct_gap_at": "zone-boundary point k = (0.5, 0.5, 0)", "band_gap_with_spin_orbit_eV": 3.93, "gap_type_with_spin_orbit": "indirect", "least_direct_gap_with_spin_orbit_eV": 4.04}, "ground_state": {"method": "r²SCAN", "program": "dft", "energy_above_hull_meV_per_atom": 0, "band_gap_eV": 2.93, "band_gap_with_spin_orbit_eV": 2.72, "magnetic_order": "none"}, "run_times": {"this_property": ["HSE06 single point with band energies, 2 runs (27 atoms, 3×3×3 k-mesh): 42 s (bands at 2 k-points) and 66 s (bands at 5 k-points) on 16 vCPUs (AMD EPYC).", "HSE06+SOC single point with band energies (27 atoms, 3×3×3 k-mesh, bands at 2 k-points): 4.5 min on 32 vCPUs (AMD EPYC).", "Together these used 2.9 vCPU-hours."]}}